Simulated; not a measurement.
{"material": "Hf0.5Zr0.5O2 with Mg on 3.12% of the cation sites and compensating vacancies on 1.56% of the O sites, as a (001) film at -1% biaxial strain", "series": ["Hf0.5Zr0.5O2 with 1 X on cation sites and 1 anion vacancy, in a cell of 32 formula units, as a (001) film at -1% strain: the element X changes", "Hf0.5Zr0.5O2 with 1 Mg on cation sites and 1 anion vacancy, in a cell of 32 formula units, as a (001) film: the strain changes", "Fluorite oxides with 1 Mg on cation sites and 1 anion vacancy, in a cell of 32 formula units, as a (001) film at -1% strain: the host changes"], "method": "Plane-wave PAW DFT in our DFT code, with static nuclei, in a neutral periodic cell of 32 formula units, Zr16Hf15MgO63. Structures were searched with the learned potential PET-MAD, which also proposed the steps, and relaxed on r²SCAN+rVV10's forces at the k-point (¼, ¼, ¼). Values in r²SCAN, PBEsol and LDA are each relaxed again in that functional, on its own lattice, and HSE06's are single points on the r²SCAN+rVV10 structures. Energies, gaps and charges are taken on four k-points that include Γ, after a search for lower electronic states, which also tries spin in the main method, and in the others if the gap is narrow. A gap is between the last filled and the first empty level there, a defect's included. The smooth cutoff is centred at 570 eV, or 510 eV in HSE06. The film is a bulk cell with no surfaces, whose plane is held at this strain from the same composition's stress-free polar phase (positive is tensile). It can stretch and shear out of that plane. The polar phase's long axis is a, its polar and spacer layers alternate along b, and its polar axis is c. Space groups are those of the pure oxides. The starting state was tested for a plateau by relaxing its atoms further, towards 0.001 eV/Å, and then its cell if they moved, and any fall of over 0.5 meV per formula unit was kept. The reversed states and any minimum on a route weren't tested so. The cations are in one fixed quasi-random arrangement. Coordinations are Hoppe's effective ones, with their weighted bond lengths. The dopants' and vacancies' sites aren't searched again in the reversed state, so it can differ in energy. Uniform reversal is a climbing elastic band on which the rows of anions along c are held in step, as is the ions' net shift along a and b. The atoms are otherwise free. A barrier is its top over the starting state. That top wasn't tested for a second unstable direction, so a lower way may lie beside it. The polarisation is half the charge that a reversal moves along c, by Berry phases. Those phases, and the images' and the reversed state's energies, are at (¼, ¼, ¼). The steepest slope is the field along c at which the band's own path would run downhill throughout. Nothing is relaxed in a field, so it only estimates the intrinsic coercive field. Real films switch by nuclei and moving walls, at lower fields. The free path holds no atoms, and its barrier depends on the cell's size. It was searched with PET-MAD, on which its way between the saddles rests. The other methods have only the saddle that is highest in the main one.", "known_errors": ["The checks against measurements give mean differences, for r²SCAN+rVV10 unless another method is named. Our marks were set beforehand. A value's is in brackets, and changes between compositions or stresses have to be within 50% of their size, with 80% going the right way.", "The polarisation by the tetragonal route, against spontaneous ones inferred from Y-doped HfO2 films: 12% off on 3 values (mark 20%). This met our marks.", "That polarisation, against √3 times the remanent one of (111) HfO2 films with Ce, Y or Zr: 2.1 times as large on 5 values (mark 20%); the changes are 46% off; 2 of 2 go the right way. This missed our marks. A remanent value counts only the part of a film that is polar and switches.", "The steepest slope of a uniform reversal's energy against its polarisation, on the route where it's least, against the coercive fields along c of (111) HfO2 films with Ce, Y or Zr: 7.7 times as large on 5 values (mark 50%). This missed our marks. Films switch by nuclei and moving walls.", "Barriers have no measured values. Other dopants weren't checked, nor the effects of vacancies or strain.", "VASP's r²SCAN+rVV10 differs by 4% on 22 barriers (of 74 meV per formula unit on average).", "In undoped crystals, on 24 barriers (of 106 meV per formula unit on average), the differences from the RPA are 5% for r²SCAN+rVV10, 7% for r²SCAN, 5% for PBEsol, 9% for LDA and 12% for HSE06.", "The free path is searched twice, the second time harder, and the lower sound one is kept. ", "Our DFT code warns that the Berry phases' mesh is coarse, but 2×2×4 k-points changed 15 polarisations by 0.3% at most.", "Another quasi-random arrangement of the dopants changed 48 uniform barriers by 11% on average, and 37 meV per formula unit at most."], "doubts": ["Some of these results are doubtful; see the notes after them."], "starting_state": {"r²SCAN+rVV10": {"a_b_c_A": [5.189, 4.988, 5.107], "angles_deg": [89.8, 90.2, 90.0], "volume_per_cation_site_A3": 33.05, "by_element": {"Mg": {"coordination": 5.6, "bond_A": 2.102, "bader_charge_e": 1.77}, "Hf": {"coordination": 6.7, "bond_A": 2.12, "bader_charge_e": 2.73}, "Zr": {"coordination": 6.7, "bond_A": 2.135, "bader_charge_e": 2.69}, "O": {"coordination": 3.4, "bond_A": 2.126, "bader_charge_e": -1.36}}, "mean_anion_shifts_from_fluorite_A": {"tetragonal_along_a": 0.334, "polar_along_c": 0.28, "antipolar_along_c": 0.278}, "mean_stress_in_the_plane_GPa": -4.7}, "gap_eV": {"r²SCAN+rVV10": 4.13, "HSE06": 5.28}}, "uniform_reversal": {"by the tetragonal structure": {"motion": "The threefold oxygens go back through their fluorite sites, and the same layers end polar.", "barrier_meV_per_formula_unit": {"r²SCAN+rVV10": 51.0, "r²SCAN": 52.2, "PBEsol": 47.9, "LDA": 43.4, "HSE06": 48.1}, "polarisation_uC_per_cm2": {"r²SCAN+rVV10": 52.6, "r²SCAN": 51.2, "PBEsol": 53.2, "LDA": 54.6}, "steepest_slope_as_a_field_there_and_back_MV_per_cm": {"r²SCAN+rVV10": [11.6, 10.5], "r²SCAN": [11.3, 10.7], "PBEsol": [10.9, 10.0], "LDA": [10.5, 9.7]}, "reversed_state's_energy_meV_per_formula_unit": {"r²SCAN+rVV10": 11.5, "r²SCAN": 11.3, "PBEsol": 10.3, "LDA": 10.7}, "r²SCAN+rVV10": {"tetragonal_minimum": "yes", "anions'_mean_travel_against_the_cations_A": 0.552, "effective_charge_of_an_anion_over_that_travel_e": -2.0, "images": {"charge_switched_uC_per_cm2": [0.0, 6.6, 13.4, 21.1, 30.9, 39.0, 49.8, 63.4, 75.6, 83.5, 91.3, 98.5, 105.2], "energy_meV_per_formula_unit": [0.0, 6.8, 22.3, 38.4, 45.7, 42.5, 38.1, 44.5, 50.9, 46.7, 33.7, 18.5, 11.5], "largest_force_left_eV_per_A": 0.03}}, "top": {"r²SCAN+rVV10": {"a_b_c_A": [5.189, 4.988, 5.103], "angles_deg": [90.2, 90.1, 90.0], "volume_per_cation_site_A3": 33.02, "by_element": {"Mg": {"coordination": 5.5, "bond_A": 2.096, "bader_charge_e": 1.77}, "Hf": {"coordination": 6.4, "bond_A": 2.116, "bader_charge_e": 2.73}, "Zr": {"coordination": 6.5, "bond_A": 2.135, "bader_charge_e": 2.69}, "O": {"coordination": 3.3, "bond_A": 2.125, "bader_charge_e": -1.36}}, "mean_anion_shifts_from_fluorite_A": {"tetragonal_along_a": 0.277, "polar_along_c": -0.109, "antipolar_along_c": -0.092}, "mean_stress_in_the_plane_GPa": -4.9}, "gap_eV": {"r²SCAN+rVV10": 4.48, "HSE06": 5.62}}}, "with the layers changing roles": {"motion": "The spacer layers turn polar as the polar ones turn into spacers. Halfway is the Pbcn structure, or the tetragonal one where the antipolar shift vanishes.", "barrier_meV_per_formula_unit": {"r²SCAN+rVV10": 59.3, "r²SCAN": 57.9, "PBEsol": 55.6, "LDA": 53.7, "HSE06": 55.5}, "polarisation_uC_per_cm2": {"r²SCAN+rVV10": 53.5, "r²SCAN": 51.7, "PBEsol": 53.6, "LDA": 55.1}, "steepest_slope_as_a_field_there_and_back_MV_per_cm": {"r²SCAN+rVV10": [11.8, 10.4], "r²SCAN": [11.8, 9.9], "PBEsol": [11.2, 9.7], "LDA": [10.6, 9.5]}, "reversed_state's_energy_meV_per_formula_unit": {"r²SCAN+rVV10": 21.2, "r²SCAN": 20.7, "PBEsol": 21.4, "LDA": 23.3}, "antipolar_shift_near_halfway_A": {"r²SCAN+rVV10": 0.01, "r²SCAN": 0.01, "PBEsol": 0.01, "LDA": 0.0}, "r²SCAN+rVV10": {"anions'_mean_travel_against_the_cations_A": 0.561, "effective_charge_of_an_anion_over_that_travel_e": -2.0, "images": {"charge_switched_uC_per_cm2": [0.0, 9.1, 17.4, 25.2, 32.2, 41.7, 51.7, 62.3, 70.6, 78.2, 89.2, 98.4, 107.1], "energy_meV_per_formula_unit": [0.0, 12.3, 31.9, 44.4, 47.6, 43.9, 40.9, 46.7, 55.2, 59.2, 49.6, 30.6, 21.2], "largest_force_left_eV_per_A": 0.04}}, "top": {"r²SCAN+rVV10": {"a_b_c_A": [5.189, 4.988, 5.11], "angles_deg": [90.3, 88.7, 90.0], "volume_per_cation_site_A3": 33.05, "by_element": {"Mg": {"coordination": 5.3, "bond_A": 2.093, "bader_charge_e": 1.77}, "Hf": {"coordination": 6.3, "bond_A": 2.11, "bader_charge_e": 2.73}, "Zr": {"coordination": 6.5, "bond_A": 2.133, "bader_charge_e": 2.69}, "O": {"coordination": 3.3, "bond_A": 2.122, "bader_charge_e": -1.36}}, "mean_anion_shifts_from_fluorite_A": {"tetragonal_along_a": 0.285, "polar_along_c": -0.121, "antipolar_along_c": 0.105}, "mean_stress_in_the_plane_GPa": -5.5}, "gap_eV": {"r²SCAN+rVV10": 4.39, "HSE06": 5.53}}}, "across the cation planes": {"motion": "The threefold oxygens go on through a plane of cations, by the Pbcm structure. That moves charge the opposite way to the other two routes.", "barrier_meV_per_formula_unit": {"r²SCAN+rVV10": 142.4, "r²SCAN": 152.1, "PBEsol": 143.1, "LDA": 140.6, "HSE06": 166.7}, "polarisation_uC_per_cm2": {"r²SCAN+rVV10": 65.6, "r²SCAN": 66.5, "PBEsol": 65.4, "LDA": 65.9}, "steepest_slope_as_a_field_there_and_back_MV_per_cm": {"r²SCAN+rVV10": [16.4, 16.4], "r²SCAN": [17.0, 17.0], "PBEsol": [17.4, 17.3], "LDA": [18.1, 19.2]}, "reversed_state's_energy_meV_per_formula_unit": {"r²SCAN+rVV10": 0.7, "r²SCAN": 0.7, "PBEsol": 0.5, "LDA": 0.4}, "r²SCAN+rVV10": {"anions'_mean_travel_against_the_cations_A": 0.695, "effective_charge_of_an_anion_over_that_travel_e": -1.98, "images": {"charge_switched_uC_per_cm2": [0.0, 8.0, 17.7, 29.9, 45.9, 65.4, 85.3, 101.4, 113.9, 123.5, 131.2], "energy_meV_per_formula_unit": [0.0, 8.7, 34.0, 74.2, 121.3, 142.2, 121.8, 76.4, 34.6, 9.1, 0.7], "largest_force_left_eV_per_A": 0.07}}, "top": {"r²SCAN+rVV10": {"a_b_c_A": [5.189, 4.988, 5.035], "volume_per_cation_site_A3": 32.58, "by_element": {"Mg": {"coordination": 5.0, "bond_A": 2.016, "bader_charge_e": 1.76}, "Hf": {"coordination": 6.2, "bond_A": 2.107, "bader_charge_e": 2.71}, "Zr": {"coordination": 6.1, "bond_A": 2.117, "bader_charge_e": 2.67}, "O": {"coordination": 3.1, "bond_A": 2.099, "bader_charge_e": -1.35}}, "mean_anion_shifts_from_fluorite_A": {"tetragonal_along_a": 0.357, "polar_along_c": 0.618, "antipolar_along_c": 0.617}, "mean_stress_in_the_plane_GPa": -3.3}, "gap_eV": {"r²SCAN+rVV10": 3.94, "HSE06": 5.05}}}}, "easiest_uniform_route": {"r²SCAN+rVV10": "by the tetragonal structure", "r²SCAN": "by the tetragonal structure", "PBEsol": "by the tetragonal structure", "LDA": "by the tetragonal structure", "HSE06": "by the tetragonal structure"}, "lowest_free_path_found": {"search": "PET-MAD relaxed 14 paths, towards 3 reversed states. The one that was kept, by its r²SCAN+rVV10 top, began as the route across the cation planes, taken by single rows of oxygen. It has 7 high summits in PET-MAD, of which r²SCAN+rVV10 refined 1.", "barrier_meV_per_formula_unit": {"r²SCAN+rVV10": 31.8, "r²SCAN": 32.7, "PBEsol": 30.6, "LDA": 32.2, "HSE06": 35.4}, "PET-MAD": {"deepest_well_on_the_way_under_both_polar_states_meV_per_formula_unit": 42}, "r²SCAN+rVV10": {"barrier_eV_per_cell": 1.02, "barrier_over_the_lowest_uniform_one": 0.62, "rows_of_oxygen_at_the_top": {"under a fifth of the way": 0, "on their way": 1, "over four fifths of the way": 7}}, "top": {"r²SCAN+rVV10": {"a_b_c_A": [5.189, 4.988, 5.111], "angles_deg": [91.6, 90.0, 90.0], "volume_per_cation_site_A3": 33.05, "by_element": {"Mg": {"coordination": 5.5, "bond_A": 2.084, "bader_charge_e": 1.76}, "Hf": {"coordination": 6.6, "bond_A": 2.115, "bader_charge_e": 2.72}, "Zr": {"coordination": 6.6, "bond_A": 2.135, "bader_charge_e": 2.68}, "O": {"coordination": 3.4, "bond_A": 2.121, "bader_charge_e": -1.36}}, "mean_anion_shifts_from_fluorite_A": {"tetragonal_along_a": 0.29, "polar_along_c": 0.903, "antipolar_along_c": 0.899}, "mean_stress_in_the_plane_GPa": -4.2}, "gap_eV": {"r²SCAN+rVV10": 4.21, "HSE06": 5.38}}}, "changes": {"from": "Hf0.5Zr0.5O2 with Mg on 3.12% of the cation sites and compensating vacancies on 1.56% of the O sites, as a (001) film at 0% biaxial strain", "the barrier to uniform reversal by the tetragonal structure, in meV per formula unit": {"r²SCAN+rVV10": -0.3, "r²SCAN": 1.9, "PBEsol": -1.0, "LDA": -2.5, "HSE06": -0.5, "methods_agree_on_the_sign": "too close to tell"}, "the barrier to uniform reversal with the layers changing roles, in meV per formula unit": {"r²SCAN+rVV10": 8.1, "r²SCAN": 7.7, "PBEsol": 8.0, "LDA": 1.3, "HSE06": 7.3, "methods_agree_on_the_sign": "too close to tell"}, "the barrier to uniform reversal across the cation planes, in meV per formula unit": {"r²SCAN+rVV10": -3.5, "r²SCAN": -5.1, "PBEsol": -5.2, "LDA": -5.6, "HSE06": -6.6, "methods_agree_on_the_sign": "yes"}, "the barrier on the lowest free path found, in meV per formula unit": {"r²SCAN+rVV10": -0.6, "r²SCAN": 0.0, "PBEsol": 0.8, "LDA": -0.3, "HSE06": 1.0, "methods_agree_on_the_sign": "too close to tell", "note": "The other case's record lists a doubt on this."}, "the polarisation that reverses by the tetragonal structure, in μC/cm²": {"r²SCAN+rVV10": 2.9, "r²SCAN": 3.2, "PBEsol": 2.9, "LDA": 2.4, "methods_agree_on_the_sign": "yes"}, "the polarisation that reverses across the cation planes, in μC/cm²": {"r²SCAN+rVV10": -0.7, "r²SCAN": -1.0, "PBEsol": -0.6, "LDA": -0.1, "methods_agree_on_the_sign": "too close to tell"}}, "r²SCAN+rVV10_structure_at_the_top_by_the_tetragonal_structure": {"cell_A": [[10.378, 0.0, 0.0], [0.0, 9.975, 0.0], [-0.015, -0.037, 10.207]], "fractional_positions": {"Mg": "0.9980 0.0177 0.0403", "Hf": "0.9903 0.0055 0.5282; 0.0093 0.2372 0.7827; 0.9942 0.4934 0.5170; 0.0107 0.7554 0.2698; 0.2367 0.2462 0.5292; 0.2450 0.7504 0.5243; 0.5029 0.2496 0.2755; 0.5079 0.2534 0.7765; 0.4904 0.5081 0.0326; 0.4898 0.5032 0.5233; 0.5068 0.7472 0.2808; 0.7428 0.0125 0.7645; 0.7480 0.2411 0.0232; 0.7438 0.2507 0.5184; 0.7404 0.7441 0.0331", "Zr": "0.0056 0.2430 0.2728; 0.9903 0.5076 0.0277; 0.0169 0.7338 0.7600; 0.2533 0.0026 0.2705; 0.2573 0.0064 0.7815; 0.2420 0.2468 0.0256; 0.2511 0.5053 0.2759; 0.2620 0.5050 0.7805; 0.2385 0.7542 0.0254; 0.4955 0.0061 0.0273; 0.4883 0.0096 0.5251; 0.5141 0.7480 0.7767; 0.7560 0.9998 0.2665; 0.7531 0.5010 0.2759; 0.7584 0.5033 0.7733; 0.7517 0.7503 0.5254", "O": "0.1462 0.1291 0.1556; 0.1003 0.1155 0.4015; 0.1399 0.1105 0.6495; 0.1090 0.1120 0.9031; 0.0885 0.3700 0.1325; 0.1534 0.3672 0.3867; 0.0807 0.3515 0.6278; 0.1648 0.3544 0.8720; 0.1404 0.6236 0.1463; 0.1007 0.6191 0.3957; 0.1484 0.6149 0.6468; 0.1099 0.6087 0.8953; 0.0973 0.8732 0.1340; 0.1631 0.8598 0.3760; 0.0905 0.8555 0.6167; 0.1486 0.8577 0.8711; 0.3950 0.1366 0.1469; 0.3494 0.1371 0.3973; 0.3901 0.1405 0.6489; 0.3592 0.1381 0.8982; 0.3375 0.3939 0.1280; 0.4056 0.3914 0.3772; 0.3345 0.3928 0.6258; 0.4152 0.3948 0.8806; 0.3913 0.6392 0.1503; 0.3533 0.6351 0.3971; 0.4000 0.6378 0.6471; 0.3592 0.6395 0.8994; 0.3440 0.8927 0.1255; 0.4099 0.8898 0.3804; 0.3396 0.8920 0.6292; 0.4129 0.8917 0.8780; 0.6436 0.1166 0.1432; 0.6008 0.1185 0.3930; 0.6389 0.1305 0.6430; 0.6044 0.1172 0.8928; 0.5884 0.3613 0.1297; 0.6504 0.3662 0.3844; 0.5882 0.3756 0.6370; 0.6674 0.3569 0.8773; 0.6381 0.6169 0.1539; 0.6030 0.6210 0.4048; 0.6515 0.6303 0.6542; 0.6089 0.6162 0.9041; 0.5933 0.8630 0.1342; 0.6616 0.8617 0.3808; 0.5983 0.8792 0.6370; 0.6765 0.8642 0.8836; 0.8886 0.1403 0.1505; 0.8507 0.1235 0.4011; 0.8880 0.1324 0.6480; 0.8573 0.1138 0.8962; 0.8350 0.3936 0.1235; 0.8998 0.3773 0.3806; 0.8342 0.3897 0.6246; 0.9133 0.3875 0.8786; 0.8899 0.6356 0.1517; 0.8515 0.6244 0.4014; 0.9006 0.6226 0.6435; 0.8629 0.6536 0.8950; 0.8469 0.8878 0.1216; 0.9068 0.8784 0.3911; 0.8541 0.8764 0.6623"}}, "notes_on_the_results": {"doubts": ["In PET-MAD the free path passes through a structure 42 meV per formula unit below both polar states. The barrier that is given counts from the start, and the climb out of that structure is larger."]}, "run_times": ["tighter r²SCAN+rVV10 relaxations of the phases in our DFT code, 6 runs (95 atoms): 74 to 122 s each on 8 vCPUs (AMD EPYC, Intel Xeon).", "one route's r²SCAN+rVV10 relaxations and elastic bands in our DFT code, with starts and steps from PET-MAD, 3 runs (95 atoms): 819 to 1,973 s each on 8 vCPUs (Intel Xeon).", "a search for paths with PET-MAD, and its r²SCAN+rVV10 saddles in our DFT code, 2 runs (95 atoms): 1,831 to 2,377 s each on 16 vCPUs (Intel Xeon).", "r²SCAN+rVV10 single points in our DFT code, with a search for lower electronic states and Bader charges (95 atoms): 2,540 s on 8 vCPUs (Intel Xeon).", "the phases, bands and saddle relaxed again in r²SCAN, in our DFT code, with steps from PET-MAD (95 atoms): 2,403 s on 8 vCPUs (Intel Xeon).", "tighter r²SCAN relaxations of the phases in our DFT code (95 atoms): 239 s on 8 vCPUs (AMD EPYC).", "r²SCAN single points in our DFT code, with a search for lower electronic states (95 atoms): 2,553 s on 8 vCPUs (Intel Xeon).", "the phases, bands and saddle relaxed again in PBEsol, in our DFT code, with steps from PET-MAD (95 atoms): 1,628 s on 8 vCPUs (AMD EPYC).", "tighter PBEsol relaxations of the phases in our DFT code (95 atoms): 297 s on 8 vCPUs (Intel Xeon).", "PBEsol single points in our DFT code, with a search for lower electronic states (95 atoms): 263 s on 8 vCPUs (Intel Xeon).", "the phases, bands and saddle relaxed again in LDA, in our DFT code, with steps from PET-MAD (95 atoms): 3,051 s on 8 vCPUs (Intel Xeon).", "tighter LDA relaxations of the phases in our DFT code (95 atoms): 929 s on 8 vCPUs (Intel Xeon).", "LDA single points in our DFT code, with a search for lower electronic states (95 atoms): 211 s on 8 vCPUs (Intel Xeon).", "HSE06 single points in our DFT code, with a search for lower electronic states (95 atoms): 2,978 s on 16 vCPUs (Intel Xeon).", "r²SCAN+rVV10 single points in our DFT code, with a search for lower electronic states and Berry phases (95 atoms): 5,936 s on 8 vCPUs (Intel Xeon).", "r²SCAN single points in our DFT code, with a search for lower electronic states and Berry phases (95 atoms): 3,496 s on 8 vCPUs (Intel Xeon).", "PBEsol single points in our DFT code, with a search for lower electronic states and Berry phases (95 atoms): 803 s on 8 vCPUs (AMD EPYC).", "LDA single points in our DFT code, with a search for lower electronic states and Berry phases (95 atoms): 830 s on 8 vCPUs (Intel Xeon)."]}